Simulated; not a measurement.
{"formula": "RuCu3Zn4", "space_group": "P4/mmm", "property": "plasma frequency and Fermi velocity", "method": {"name": "r²SCAN", "program": "The DFT code and BoltzTraP2 26.3.1", "known_error": "In our tests on 28 metals, its plasma frequencies missed the measured ones by 13% in the median and were mostly too high, most of all in the magnets Fe and FeSn, at 1.7 and 2.6 times the measured."}, "notes": ["BoltzTraP2 interpolated the bands from 480 irreducible k-points. The sums over the Fermi surface are at 300 K, without spin–orbit coupling. The plasma frequency is Drude's, unscreened. All electrons are taken to have one mean free path λ, which isn't calculated. Correlations that make electrons heavier are left out."], "values": {"plasma_frequency_eV": 4.77, "rms_fermi_velocity_1e5_m_per_s": 5.51, "resistivity_times_mean_free_path_1e-16_ohm_m2": 13.2, "lowest_plasma_frequency_eV": 4.56, "highest_plasma_frequency_eV": 4.87, "resistivity_times_mean_free_path_along_best_axis_1e-16_ohm_m2": 13.0, "resistivity_times_mean_free_path_along_worst_axis_1e-16_ohm_m2": 13.6}, "structure": {"cell": {"a": 3.941, "c": 6.538}, "sites": [["Ru", "1a", 0, 0, 0], ["Cu", "1b", 0, 0, 0.5], ["Cu", "1c", 0.5, 0.5, 0], ["Cu", "1d", 0.5, 0.5, 0.5], ["Zn", "4i", 0, 0.5, 0.254]], "relaxed_in": "r²SCAN", "starting_structure": "a calculated one from the Alexandria database"}, "ground_state": {"method": "r²SCAN", "program": "dft", "energy_above_hull_meV_per_atom": 34, "magnetic_order": "none"}, "notes_on_the_results": {"notes": ["The plasma frequency is 4.87 eV in the ab plane and 4.56 along c, with a root mean square of 4.77. On their own k-mesh, these sums have 0.36 states per eV and atom at the Fermi level.", "The resistivity times λ is 13.0 × 10⁻¹⁶ Ω m² in the ab plane and 13.6 along c, with a harmonic mean of 13.2."]}, "run_times": {"this_property": ["r²SCAN single point with band energies, 2 runs (8 atoms, 392 k-points): 13 s (bands at 84 k-points) and 18 s (bands at 192 k-points) on 4 vCPUs (AMD EPYC).", "r²SCAN single point with band energies, 3 runs (8 atoms, 392 k-points): from 9 s (bands at 480 k-points) to 16 s (bands at 320 k-points) on 16 vCPUs (AMD EPYC), summing to 35 s.", "BoltzTraP2, band interpolation and Boltzmann transport, 3 runs (8 atoms, 6 bands): from 13 s (84 irreducible k-points) to 17 s (192 irreducible k-points) on 4 vCPUs (AMD EPYC), summing to 43 s.", "Together these used 14 vCPU-minutes."]}}